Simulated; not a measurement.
{"reaction": "FeCpEt(CO)2 → FeCpEt(CO) + CO", "what": "Loss of CO from dicarbonyl(cyclopentadienyl)(ethyl)iron as a neutral molecule, in the gas", "ligands": {"Cp": "cyclopentadienyl", "Et": "ethyl", "CO": "carbonyl"}, "about": "Each species is calculated as one uncharged molecule in vacuum, in its lowest form found, whatever its form in a real solid, liquid or vapour. Molecules are chosen to fill series, and some have never been made.", "series": ["Loss of CO from FeCp(CO)2Z as a neutral molecule, in the gas"], "method": {"program": "The DFT code, in Gaussian basis sets, with all electrons and scalar relativity (X2C).", "structures": "Shapes, conformers and spins were searched with the learned potential OrbMol-v2. The lowest few of each spin were then relaxed in PBE0-D3(BJ), which also gave the harmonic vibrations. That used x2c-TZVPPall on C and H, and the energies' basis on other atoms.", "energies": "Single points on those structures, each with a search for lower electronic states, in x2c-TZVPPall (quadruple zeta from K on) with added diffuse functions, and with no counterpoise correction. Open shells are unrestricted, and so is a singlet where that lowers it. Each species has the spin that is lowest in ωB97M-V, which is the main method. ωB97M(2) is a double hybrid. Its second-order term can fail badly for a partly filled d shell, above all in the first row.", "CCSD(T)": "On restricted Hartree–Fock orbitals, in x2c-TZVPPall, plus MP2's change on going to x2c-QZVPPall with added diffuse functions. Hf to Hg instead have cc-pwCVTZ-PP and cc-pwCVQZ-PP, with core potentials. The valence is correlated, with any shells just under it, and the rest is frozen. It isn't extrapolated to a complete basis.", "thermal_terms": "An ideal gas at 1 bar, of rigid rotors with PBE0-D3(BJ)'s unscaled harmonic vibrations. The entropy of modes under about 100 cm⁻¹ is damped by Grimme's formula. Only one conformer counts, so entropies and free energies of floppy molecules are rough. All the methods share these terms, and the spin–orbit shift.", "charges_and_bond_orders": "Intrinsic charges and spin populations come from the DFT code's own form of intrinsic atomic orbitals, and bond orders are Wiberg–Mayer indices in similar orbitals.", "spin_orbit_coupling": "Only degenerate radicals' first-order lowering is counted, from their PBE0 orbitals, or for a free atom from the DFT code's built-in PBE atom."}, "check_against_measurements": "On 25 measured binding enthalpies of neutral ligands (mostly CO on transition metals, and amines and ethers on group 13), ωB97M-V is off by a mean of 13 kJ/mol (12%), and misses the marks that were set beforehand. Its changes between like molecules are 52% off, and 23 of the 27 clear ones have the right sign. The other methods' mean errors are PBE0-D3(BJ) 14% (a miss), r²SCAN-D4 17% (a miss), ωB97M(2) 27% (a miss), CCSD(T) 9.9% on 18. CCSD(T)'s leaves out 2 cases with a free Cu atom or opposed spins, withheld by a rule made after this check showed that such values can be far off.", "check_of_the_search": "Of 139 random reactions that were searched again, with 2.5 times the effort and other random starts, 0 of 263 species and 2 of 32 saddles came out over 4 kJ/mol lower. The largest fall in a barrier was 41 kJ/mol (13%). The reaction enthalpies moved by a mean of 0.1 kJ/mol (0.04%). That leaves out 1 whose repeat hadn't ended.", "doubts": ["Some of these results are doubtful; see the notes after them."], "products_less_reactants": {"enthalpy_at_298_K_kJ_per_mol": {"ωB97M-V": 111.0, "PBE0-D3(BJ)": 137.5, "r²SCAN-D4": 159.6, "ωB97M(2)": 156.7, "CCSD(T)": 124.4}, "agreement": "The 5 values agree on its sign. They span 49 kJ/mol, or 44% of ωB97M-V's.", "its_parts_kJ_per_mol": {"ωB97M-V electronic energy": 122.2, "spin–orbit shift": 0.0, "PBE0-D3(BJ) zero-point energy": -13.1, "heating to 298 K": 1.9}, "PBE0-D3(BJ)_entropy_at_298_K_J_per_mol_K": 148, "ωB97M-V_Gibbs_energy_at_1_bar_kJ_per_mol": {"298 K": 67, "500 K": 36, "700 K": 5}, "D3(BJ)_dispersion's_part_of_PBE0's_value_kJ_per_mol": 10.0}, "the_broken_bond_in_PBE0-D3(BJ)": {"ligand": "CO", "distances_Å": {"Fe–C": 1.738}, "bond_order": 0.96, "relaxed_force_constant_N_per_m": 342, "ligand's_intrinsic_charge_e": -0.08, "ligand's_Bader_charge_e": -0.18, "electronic_energy_to_part_the_unrelaxed_fragments_kJ_per_mol": 209, "their_relaxation_afterwards_kJ_per_mol": {"the rest": -59, "the ligand": -2}}, "ceilings_on_the_rate": {"method": "A rough ceiling, as no path was searched: the equilibrium constant, times the rate at which the two products would rejoin if every collision of hard spheres 5 Å across did so, and at most kT/h. A barrier to rejoining, a change of spin or the need to line up makes the real rate lower, perhaps by powers of ten. It's the forward rate alone, in the high-pressure limit, so a small molecule at a reactor's pressure can be far slower, and a surface far faster. The rates aren't checked against measurements, and an error of 10 kJ/mol changes one 8-fold at 300 °C. The methods share their entropies, whose error can be tenfold too, and isn't in the spread.", "200 °C": {"log10_of_the_rate_per_s": {"ωB97M-V": 5.5, "PBE0-D3(BJ)": 2.5, "r²SCAN-D4": 0.1, "ωB97M(2)": 0.4, "CCSD(T)": 4.0}, "spread_across_methods_in_powers_of_ten": 5.4, "in_ωB97M-V": {"set_by": "the products' parting", "ΔH_kJ_per_mol": 110, "log10_of_the_prefactor_of_exp(−ΔH/RT)_per_s": 17.6}}, "300 °C": {"log10_of_the_rate_per_s": {"ωB97M-V": 7.6, "PBE0-D3(BJ)": 5.2, "r²SCAN-D4": 3.2, "ωB97M(2)": 3.4, "CCSD(T)": 6.4}, "spread_across_methods_in_powers_of_ten": 4.4, "in_ωB97M-V": {"set_by": "the products' parting", "ΔH_kJ_per_mol": 109, "log10_of_the_prefactor_of_exp(−ΔH/RT)_per_s": 17.5}}, "400 °C": {"log10_of_the_rate_per_s": {"ωB97M-V": 9.1, "PBE0-D3(BJ)": 7.0, "r²SCAN-D4": 5.3, "ωB97M(2)": 5.5, "CCSD(T)": 8.0}, "spread_across_methods_in_powers_of_ten": 3.8, "in_ωB97M-V": {"set_by": "the products' parting", "ΔH_kJ_per_mol": 108, "log10_of_the_prefactor_of_exp(−ΔH/RT)_per_s": 17.5}}}, "species": [{"species": "FeCpEt(CO)2", "name": "dicarbonyl(cyclopentadienyl)(ethyl)iron", "formula": "C9H10FeO2", "spin": "singlet", "spins_tried": ["singlet", "triplet", "quintet"], "starts_relaxed": {"by the learned potential": 46, "by DFT, until clearly higher": 6}, "in_PBE0-D3(BJ)": {"bonds_to_the_centre": [{"ligand": "Cp", "count": 1, "binds": "by 5 of its 5 possible donor atoms", "distances_Å": {"Fe–C": [2.093, 2.093, 2.096, 2.097, 2.101]}, "sum_of_those_bonds'_orders": 1.22, "ligand's_intrinsic_charge_e": -0.3}, {"ligand": "Et", "count": 1, "distances_Å": {"Fe–C": 2.043}, "bond_order": 0.65, "relaxed_force_constant_N_per_m": 171, "ligand's_intrinsic_charge_e": -0.24}, {"ligand": "CO", "count": 2, "distances_Å": {"Fe–C": 1.738}, "bond_order": 0.96, "relaxed_force_constant_N_per_m": 342, "ligand's_intrinsic_charge_e": -0.08}], "angles_degrees": {"C–Fe–C": [86, 94], "C–Fe–Cp": [122, 127, 128]}, "centre's_charge_e": {"intrinsic": 0.7, "Bader": 0.81}, "dipole_moment_D": 2.69, "highest_filled_level_eV": -6.78, "orbital_gap_eV": 6.21, "zero_point_energy_kJ_per_mol": 444.1, "entropy_at_298_K_J_per_mol_K": 452, "strongest_harmonic_infrared_bands_[cm⁻¹,km/mol]": [[614, 64], [627, 85], [675, 63], [2078, 889], [2120, 784]], "atoms_Å": "Fe 0.000 0.000 0.000; C 0.538 0.770 1.870; C 0.683 1.777 0.889; C 1.615 1.336 -0.072; C 2.070 0.041 0.324; C 1.409 -0.304 1.517; H -0.111 0.807 2.730; H 0.134 2.704 0.852; H 1.928 1.878 -0.950; H 2.779 -0.573 -0.209; H 1.521 -1.230 2.058; C -2.580 1.407 0.670; C -1.705 1.008 -0.504; H -3.458 1.970 0.333; H -2.053 2.040 1.389; H -2.949 0.538 1.219; H -1.368 1.894 -1.049; H -2.302 0.426 -1.209; C 0.057 -0.499 -1.664; O 0.093 -0.806 -2.764; C -1.057 -1.295 0.470; O -1.765 -2.134 0.786"}}, {"species": "FeCpEt(CO)", "name": "carbonyl(cyclopentadienyl)(ethyl)iron", "formula": "C8H10FeO", "spin": "singlet", "spins_tried": ["singlet", "triplet", "quintet"], "electronic_energies_of_other_low_spins_over_this_one_kJ_per_mol": {"triplet": {"ωB97M-V": 5.8, "PBE0-D3(BJ)": -2.6, "r²SCAN-D4": 25.9, "ωB97M(2)": 133.1}}, "starts_relaxed": {"by the learned potential": 150, "by DFT, until clearly higher": 10}, "in_PBE0-D3(BJ)": {"bonds_to_the_centre": [{"ligand": "Cp", "count": 1, "binds": "by 5 of its 5 possible donor atoms", "distances_Å": {"Fe–C": [2.06, 2.073, 2.074, 2.078, 2.081]}, "sum_of_those_bonds'_orders": 1.38, "ligand's_intrinsic_charge_e": -0.36}, {"ligand": "Et", "count": 1, "distances_Å": {"Fe–C": 1.962}, "bond_order": 0.65, "relaxed_force_constant_N_per_m": 213, "ligand's_intrinsic_charge_e": -0.2}, {"ligand": "CO", "count": 1, "distances_Å": {"Fe–C": 1.74}, "bond_order": 1.04, "relaxed_force_constant_N_per_m": 335, "ligand's_intrinsic_charge_e": -0.15}], "angles_degrees": {"C–Fe–C": [92], "C–Fe–Cp": [127, 129]}, "centre's_charge_e": {"intrinsic": 0.7, "Bader": 0.77}, "dipole_moment_D": 2.12, "highest_filled_level_eV": -6.15, "orbital_gap_eV": 5.61, "zero_point_energy_kJ_per_mol": 417.6, "entropy_at_298_K_J_per_mol_K": 402, "strongest_harmonic_infrared_bands_[cm⁻¹,km/mol]": [[576, 36], [606, 35], [840, 36], [2071, 944], [3119, 29]], "atoms_Å": "Fe 0.000 0.000 0.000; C 0.103 -1.432 1.497; C 0.786 -0.263 1.908; C 1.835 -0.017 0.975; C 1.798 -1.032 -0.002; C 0.712 -1.907 0.314; H -0.762 -1.862 1.976; H 0.544 0.345 2.766; H 2.529 0.808 1.004; H 2.454 -1.119 -0.853; H 0.412 -2.775 -0.251; C -1.105 1.788 0.274; C -1.855 0.524 0.364; H -0.961 2.326 1.209; H -1.419 2.469 -0.516; H 0.038 1.628 -0.111; H -2.618 0.361 -0.389; H -2.200 0.249 1.356; C -0.320 -0.183 -1.700; O -0.512 -0.365 -2.816"}}, {"species": "CO", "name": "carbon monoxide", "formula": "CO", "smiles": "[C-]#[O+]", "spin": "singlet"}], "notes_on_the_results": {"doubts": ["The methods disagree on the spin of FeCpEt(CO): the triplet is lower in PBE0-D3(BJ). Every value is for the singlet.", "CCSD(T) is unsure for FeCpEt(CO)2, whose T1 diagnostic is 0.049.", "CCSD(T) is unsure for FeCpEt(CO), whose T1 diagnostic is 0.052."]}, "run_times": ["search over shapes, conformers and spins, with the learned potential OrbMol-v2, 3 runs (2 to 22 atoms): 11 to 301 s each on 4 vCPUs (AMD EPYC, Intel Xeon).", "PBE0-D3(BJ) relaxations and vibrations, in the DFT code, 2 runs (20 to 22 atoms): 1,617 to 3,007 s each on 8 vCPUs (AMD EPYC).", "single points in four functionals, with PBE0's charges and bond orders, in the DFT code, 3 runs (20 to 22 atoms): 554 to 925 s each on 8 vCPUs (AMD EPYC).", "PBE0-D3(BJ) relaxations and vibrations, in the DFT code (2 atoms): 6 s on 4 vCPUs (AMD EPYC).", "single points in four functionals, with PBE0's charges and bond orders, in the DFT code (2 atoms): 9 s on 4 vCPUs (AMD EPYC).", "CCSD(T) in a triple-zeta basis, and MP2 in a quadruple-zeta one, in the DFT code (22 atoms): 41 s on one H200.", "CCSD(T) in a triple-zeta basis, and MP2 in a quadruple-zeta one, in the DFT code (20 atoms): 1,081 s on 32 vCPUs (Intel Xeon).", "CCSD(T) in a triple-zeta basis, and MP2 in a quadruple-zeta one, in the DFT code (2 atoms): 3 s on 4 vCPUs (AMD EPYC).", "PBE0-D3(BJ) single points of the two unrelaxed fragments, in the DFT code (20 atoms): 114 s on 8 vCPUs (AMD EPYC)."]}